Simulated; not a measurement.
{"formula": "Y4Rh3Au", "space_group": "P4/mmm", "property": "Bader charges", "method": {"name": "r²SCAN, with Bader's analysis of the density", "program": "our DFT code", "known_error": "In our tests on over 100 crystals, our DFT code's and VASP's mean charges of an element differed by 0.01 e in the median, and by about 0.3 e at most, in perchlorates, where our DFT code's match a calculation with all the electrons."}, "notes": ["Sites are numbered by element in the order of the structure's list, and are given only where an element's atoms differ by 0.05 e or more.", "A Bader charge is not an oxidation state: in a salt it's usually smaller, and in an alloy it also counts how the atoms share the space.", "Our own script averages the atoms' charges, and gives any maximum of the density on a bond between two like atoms of a non-metal or metalloid to those atoms.", "Electrons between the atoms, as in an electride, count as an atom's unless the density has a maximum there.", "The values leave out spin–orbit coupling."], "caution": "The crystal's structure or ground state is in some doubt; see the notes after the results.", "values": {"mean_charges_e": {"Y": 1.64, "Rh": -1.66, "Au": -1.59}, "charges_of_unlike_sites_e": {"Rh1": -1.67, "Rh2": -1.62, "Rh3": -1.69}, "mean_basin_volumes_Å3": {"Y": 14.8, "Rh": 26.3, "Au": 27.6}}, "structure": {"cell": {"a": 4.901, "c": 6.901}, "sites": [["Y", "4i", 0, 0.5, 0.2442], ["Rh", "1a", 0, 0, 0], ["Rh", "1b", 0, 0, 0.5], ["Rh", "1c", 0.5, 0.5, 0], ["Au", "1d", 0.5, 0.5, 0.5]], "relaxed_in": "r²SCAN", "starting_structure": "a calculated one from the Alexandria database"}, "ground_state": {"method": "r²SCAN", "program": "our DFT code", "energy_above_hull_meV_per_atom": 33, "magnetic_order": "none"}, "notes_on_the_results": {"notes": ["The remaining notes are on the crystal's structure and ground state.", "Another structure of this formula, one built by analogy with a form of Y₄Ag₃Au, in space group P4/mmm too but with its atoms arranged differently, lies 20 meV per atom below the crystal."]}, "run_times": {"this_property": ["Our DFT code, r²SCAN single point with Bader charges (8 atoms, 490 k-points, spin-polarised): 94 s on 4 vCPUs (AMD EPYC)."]}}